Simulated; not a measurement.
{"step": "CH3CH2CH2CH3* → CH3CH2CH2CH2* + H*", "face": "Ir(100)", "about": "Part of a network of reactions for the thermal atomic layer deposition of Ir on itself. The slab was cut from the crystal at rev-vdW-DF2's lattice (a = 3.859 Å), and is 7.7 Å thick, with its lowest 60% of atoms held. In rev-vdW-DF2 its surface energy is 22% above that of the lowest face that was tried, (111). In rev-vdW-DF2's tests of this slab with Cl, CO and an adatom, a finer k-mesh than the energies' moved an energy of adsorption by up to 0.009 eV (0.5%), a wider cell (where the site was the same) by 0.02 eV (0.9%), and more held layers by 0.06 eV (3.3%), where the percentages are of those energies' mean size. This face is as it was cut. A real clean Ir(100) takes on a denser, nearly hexagonal top layer, which many adsorbates undo, and which wasn't calculated.", "method": "Plane-wave PAW DFT in our DFT code. rev-vdW-DF2 made the structures and vibrations, from starts that learned potentials proposed, and r²SCAN+rVV10, optB88-vdW and RPBE are single points on those structures. optB88-vdW is close kin to rev-vdW-DF2, so their agreement shows little, and RPBE has no dispersion, so it binds large fragments too weakly. A star marks what is adsorbed. Each fragment is alone in its cell on a clean face, where a film that grows is crowded and rough. Energies are electronic, with no zero-point energy unless they say so. The slab is Ir80, with its lowest 48 atoms held, in a cell of 1.19 nm² by 27.5 Å, with a dipole correction. Its k-mesh is 2×2 shifted for structures and 3×3 shifted for energies, which are extrapolated from a Gaussian smearing of 0.2 eV. Each energy had a search for lower electronic states. rev-vdW-DF2's also tested for a magnet, and the other methods have spin only where it found one. Wavenumbers are with the slab held still, so by the reduced mass the stretch of a bond to one of its atoms is too low, by up to about half where that atom is much the lighter. Reactants and products are each at their lowest found, and apart, from runs that aren't among those timed here. Free molecules and solids were relaxed in rev-vdW-DF2 too, in cells and meshes of their own, and each method has one cutoff for them and the slab. Atoms count as bonded within 1.22 times the sum of their covalent radii plus 0.1 Å, and hollows of different stacking aren't told apart.", "search": "The learned potential PET-MAD began 18 scans and 40 guesses with the bonds half made, and refined the lowest, which it also tried at 24 other places. Another learned potential climbed from 32 copies of the lowest tops. DFT tried 4 of the lowest paths, and a lower one may exist. Moves between sites and conformers are taken to be faster than the step. One calculator jumped between all these structures, which is the likely cause of any warning on its trajectory's energy.", "known_errors": ["Against 15 barriers of small molecules on Ru, Rh, Ir and NiAl, derived from measurements (three are those of functionals that match molecular beams, one of them RPBE), the mean absolute error was 0.41 eV (46% of the mean size) in rev-vdW-DF2, 0.50 (55%) in r²SCAN+rVV10, 0.35 (39%) in optB88-vdW and 0.16 (18%) in RPBE. On average rev-vdW-DF2 put the 7 from the gas 0.56 eV (77%) too low, the 5 splittings on the surface 0.29 eV (31%) too low and the 3 recombinations 0.28 eV (22%) too high. In rev-vdW-DF2, 29 differences between them of over 0.2 eV (0.87 on average) were 58% off, and 86% had the right sign. So rev-vdW-DF2 missed our pass mark (0.2 eV and 25%, with differences under 50% off and 85% right in sign). RPBE met it. Trends between faces are barely tested. No measured case had a halogen, a precursor or a large ligand, or was on Mo or a silicide.", "A random 162 steps were searched again on PET-MAD alone, about three times as hard and from another seed. In rev-vdW-DF2 its top was over 0.1 eV lower (about 14% of a typical barrier) in 24, and that much higher in 11. Only 10 of the lower ones were converged saddles that lead to the products, and those were at most 0.5 eV lower.", "As a test of the program alone, VASP made r²SCAN+rVV10 single points on the same structures for 1099 steps of smaller fragments without spin. Its barriers differed from our DFT code's by a mean 0.004 eV (0.6% of their mean size), and by at most 0.03."], "outcome": "The top is a saddle that was converged on DFT's forces, with a negative curvature along its mode. DFT relaxations from its two sides gave the structures before and after it. Those could stop at 0.05 eV/Å, so either may be a shelf and no true minimum.", "top_above_the_reactants_eV": {"rev-vdW-DF2": 0.41, "r²SCAN+rVV10": 0.34, "optB88-vdW": 0.5, "RPBE": 0.6, "range": "0.26 eV, 56% of their mean size (0.16 eV without RPBE)"}, "top_above_the_free_molecule_eV": {"rev-vdW-DF2": -0.16, "r²SCAN+rVV10": -0.38, "optB88-vdW": -0.14, "RPBE": 0.88, "range": "1.26 eV, 323% of their mean size (0.24 eV without RPBE)", "signs": "differ, but only by RPBE's"}, "reaction_energy_eV": {"rev-vdW-DF2": -0.38, "r²SCAN+rVV10": -0.53, "optB88-vdW": -0.29, "RPBE": -0.07, "range": "0.46 eV, 145% of their mean size (0.24 eV without RPBE)", "signs": "agree"}, "rates": {"about": "By transition-state theory, at kT/h over the highest in free energy of the top and the two sides, with no tunnelling, diffusion or count of equivalent paths. Where two fragments meet, a constant is per site, and is to be multiplied by both coverages. The adsorbate's atoms vibrate harmonically on a rigid slab, with imaginary modes and those under 50 cm⁻¹ raised to that, which understates the entropy of what is loosely bound.", "°C": [200, 300, 400], "forward": {"rev-vdW-DF2_zero_point_change_to_the_top_eV": -0.1, "rev-vdW-DF2_prefactor_over_the_top_at_300_°C_per_s": "2.1e+12", "log10_rate_constant_per_s": {"rev-vdW-DF2": [9.0, 9.6, 10.0], "r²SCAN+rVV10": [9.7, 10.2, 10.5], "optB88-vdW": [8.0, 8.8, 9.3], "RPBE": [6.9, 7.9, 8.6], "range": [2.8, 2.3, 1.9], "range_without_RPBE": [1.7, 1.4, 1.2]}}, "backward": {"rev-vdW-DF2_zero_point_change_to_the_top_eV": 0.02, "rev-vdW-DF2_prefactor_over_the_top_at_300_°C_per_s": "2.2e+13", "log10_rate_constant_per_s": {"rev-vdW-DF2": [4.6, 6.2, 7.3], "r²SCAN+rVV10": [3.8, 5.5, 6.7], "optB88-vdW": [4.6, 6.2, 7.3], "RPBE": [6.0, 7.3, 8.3], "range": [2.2, 1.8, 1.6], "range_without_RPBE": [0.8, 0.7, 0.6]}}, "from_the_gas": {"about": "Of an ideal gas that is trapped at every collision, and then either leaves or takes this step, on 15 sites a nm².", "collisions_per_site_and_s_at_10_Pa": [11000.0, 9600.0, 8900.0], "log10_chance_per_collision": {"rev-vdW-DF2": [-0.8, -1.1, -1.3], "r²SCAN+rVV10": [0.0, -0.1, -0.2], "optB88-vdW": [-0.9, -1.3, -1.5], "RPBE": [-11.7, -10.2, -9.1], "range": [11.7, 10.1, 8.9], "range_without_RPBE": [0.9, 1.2, 1.3]}}}, "in_rev-vdW-DF2": {"apart": {"CH3CH2CH2CH3*": "no bond to the slab", "CH3CH2CH2CH2*": "C to 1 Ir", "H*": "H to 2 Ir"}, "along_the_path": {"before": {"eV_against_the_top_on_the_structures_mesh": -0.37, "parting_C11–H13_Å": 1.11, "bonded": "no bond to the slab"}, "top": {"eV_against_the_top_on_the_structures_mesh": 0.0, "parting_C11–H13_Å": 1.47, "bonded": "C to 1 Ir; H to 1 Ir"}, "after": {"eV_against_the_top_on_the_structures_mesh": -0.61, "parting_C11–H13_Å": 2.7, "bonded": "C to 2 Ir; H to 2 Ir; H to 1 Ir"}}, "at_the_top": {"bonds_to_the_slab_Å": {"C11–Ir(s)": [2.32], "H13–Ir(s)": [1.72]}, "own_bonds_Å": {"C1–C5": 1.52, "C5–C8": 1.52, "C8–C11": 1.52}, "bader_charge_e": 0.06, "bader_charges_e": {"C1": 0.03, "C5": 0.04, "C8": 0.04, "C11": -0.14}, "work_function_eV": {"clean": 5.81, "with_it": 5.11}, "d_band_centre_of_the_bonded_atoms_when_clean_eV": -2.02, "largest_move_of_a_slab_atom_Å": 0.11, "wavenumbers_cm-1": "853i 35 46 78 83 122 188 243 262 380 431 566 687 730 832 867 981 1000 1031 1063 1131 1156 1210 1260 1270 1330 1365 1377 1384 1404 1445 1447 1681 2755 2773 2896 2929 2932 2954 2993 2996 3012", "structure_Å": "C1 0.00 0.00 3.95; H2 1.06 -0.23 4.10; H3 -0.51 -0.07 4.92; H4 -0.42 -0.78 3.29; C5 -0.18 1.38 3.32; H6 0.37 1.41 2.35; H7 0.28 2.16 3.95; C8 -1.64 1.72 3.06; H9 -2.20 1.71 4.02; H10 -2.11 0.92 2.45; C11 -1.90 3.07 2.42; H12 -1.36 3.90 2.91; H13 -0.86 3.14 1.38; H14 -2.97 3.34 2.41; Ir(s) -2.03 3.14 0.11"}}, "notes": ["In RPBE the reactant lies above the free molecule at this structure, so that method's rates here mean little.", "No barrier was sought between the gas and its adsorbed state."], "run_times": ["a search for a fragment's poses with the learned potential PET-MAD (94 atoms): 551 s on 16 vCPUs (Intel Xeon).", "a search for a step's saddles with the learned potential PET-MAD (94 atoms): 1,674 s on 16 vCPUs (AMD EPYC).", "rev-vdW-DF2 search for a saddle and its ends in our DFT code, with the learned potential PET-MAD choosing the steps, 2 runs (94 atoms): 1,205 to 2,621 s each on 16 vCPUs (AMD EPYC, Intel Xeon).", "rev-vdW-DF2 relaxation of a slab in our DFT code (80 atoms): 58 s on 16 vCPUs (Intel Xeon).", "rev-vdW-DF2 single point on a slab in our DFT code, with a search for lower electronic states, 3 runs (80 to 94 atoms): 70 to 830 s each on 16 vCPUs (AMD EPYC, Intel Xeon).", "r²SCAN+rVV10 single point on a slab in our DFT code, with a search for lower electronic states, 2 runs (80 to 94 atoms): 261 to 295 s each on 16 vCPUs (AMD EPYC, Intel Xeon).", "optB88-vdW single point on a slab in our DFT code, with a search for lower electronic states, 2 runs (80 to 94 atoms): 65 to 132 s each on 16 vCPUs (AMD EPYC).", "RPBE single point on a slab in our DFT code, with a search for lower electronic states, 2 runs (80 to 94 atoms): 49 to 148 s each on 16 vCPUs (AMD EPYC, Intel Xeon).", "searches for saddles and their ends with a learned potential, and not DFT (94 atoms): 22 s on one shared H100.", "rev-vdW-DF2 force constants of an adsorbate by finite differences in our DFT code, 3 runs (94 atoms): 938 to 2,134 s each on 16 vCPUs (Intel Xeon)."]}